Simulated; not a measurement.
{"formula": "V3Se4", "space_group": "C2/m", "property": "optical response and colour of a metal", "method": {"name": "r²SCAN", "program": "dft", "known_error": "In our tests on 21 metals, its reflectance near 633 nm missed the measured one by 4 percentage points in the median, but by 19 to 28 in copper, TiN and AuAl₂, and in an earlier test by 38 in VN."}, "notes": ["The spectrum is that of independent particles, without local fields or spin–orbit coupling. The free electrons' damping isn't calculated, but taken as 0.1 eV. The transitions between bands are smeared by 0.1 eV, and their lifetimes, which would smooth peaks and dips, are left out.", "A reflectance is a flat surface's at normal incidence, and the colour is that of its mirror reflection in daylight. They and ε are means over polarisations. The film is free-standing and has that mean ε, and the sunlight is AM1.5G. The sphere is far smaller than the wavelength, and a value for a range is a mean over photon energy. The dip is the lowest clear local minimum from 390 to 750 nm, and its place is only rough.", "These are the figures of the magnetic order that is given, and can change much with that order. The plasma energy and colour can be far off if the moments are false. Its magnetic order, with its orbitals, has less symmetry than the structure, and so adds to any difference between polarisations. Domains, or warmth, would average that part out.", "The remaining notes are on the crystal's structure and ground state.", "r²SCAN can give a metal moments that are too large, or that the real one lacks, and can choose the wrong order.", "r²SCAN's large moments on V made several metals' volumes over 5% too large in our tests."], "caution": "The crystal's structure or ground state is in some doubt; see the notes after the results.", "structure": {"cell": {"a": 13.31, "b": 3.6, "c": 6.352, "beta": 116.9}, "sites": [["V", "2a", 0, 0, 0], ["V", "4i", 0.2569, 0, 0.2913], ["Se", "4i", 0.1147, 0, 0.448], ["Se", "4i", 0.3647, 0, 0.0259]], "relaxed_in": "r²SCAN", "starting_structure": "a measured one from the Crystallography Open Database"}, "values": {"unscreened_plasma_energy_of_free_electrons_eV": null, "polarisation_of_plasmon_and_onset": "none, as they are those of the mean ε", "lowest_plasmon_eV": null, "interband_onset_eV": null, "reflectance_percent": {"450 nm": 34, "550 nm": 33, "633 nm": 33, "650 nm": 32}, "permittivity_at_633_nm": {"ε1": 9.2, "ε2": 7.3}, "dip_in_reflectance": {"wavelength_nm": 650, "reflectance_percent": 32}, "interband_ε2": {"0.5 eV": 5.6, "0.75 eV": 5.3, "1 eV": 7.2, "1.25 eV": 11, "1.5 eV": 9.9, "2 eV": 7.5, "3 eV": 9.8, "5 eV": 8.9}, "colour_CIELAB": {"L*": 65, "a*": 1, "b*": -1, "C*": 1}, "sunlight_absorbed_by_an_opaque_piece_percent": 64, "daylight_through_a_10_nm_film_percent": 44, "width_of_hyperbolic_range_eV": 0.0, "absorption_of_a_small_sphere_in_water_um2_per_um3": {"400 to 700 nm": 10, "700 to 1350 nm": 4.2}, "mean_interband_ε2_from_800_to_2500_nm": 7.6}, "ground_state": {"method": "r²SCAN", "program": "dft", "energy_above_hull_meV_per_atom": 0, "magnetic_order": "antiferromagnetic"}, "notes_on_the_results": {"notes": ["In this method it is a semimetal, whose few free carriers depend on how the Fermi level is smeared. Their plasma energy comes out about 0.6 eV (0.9 at 52° from c, 0.4 at 11° from b and 0.3 at 27° from a), which is too rough to count as a value, and the plasmon gets none either.", "Up to 8 eV, the mean ε₂ of the transitions between bands has local peaks of 10 at 1.3 eV and 9.9 at 3.1 eV. It is already over 1 at 0.3 eV, the lowest energy that is looked at, so no onset is given.", "At 633 nm, depending on the polarisation, the reflectance runs from 30 to 36%, a contrast of 6 points.", "The absorption of a small sphere of it in water has no strong, clear peak between 0.5 and 5 eV, but rises to 43 μm² per μm³ by 5 eV. The sphere's plasmon needs ε₁ near −3.5 and a small ε₂.", "From 6.52 eV to 7.34 eV, ε₁ is negative for one polarisation and positive for another, and that is the widest of several such stretches. But to count as hyperbolic it has to be larger in size than ε₂ in both, and no such range is 0.05 eV wide. Within that stretch it comes nearest at 7.22 eV, where ε is −0.33 + 3.6i at 10° from a and 0.37 + 3.9i at 18° from c.", "The remaining notes are on the crystal's structure and ground state.", "Its volume ends 6% larger than in the measured structure from which it began, which is beyond the usual error.", "In its magnetic order, a distortion strains the crystal by up to 1.1% and shifts atoms by up to 0.04 Å, which is averaged out in the structure that is given.", "The ground state's bands, in r²SCAN, touch or overlap only slightly, and that functional can close a real gap."]}, "run_times": {"this_property": ["r²SCAN single point with independent-particle optics (14 atoms, 480 k-points, 109 empty bands, spin-polarised): 8.4 h on 16 vCPUs (AMD EPYC)."]}}